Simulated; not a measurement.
{"subject": "Diffusion of Cl in place of Ni, with one Ni vacancy, along the (101) twin boundary of NiSi (MnP type)", "series": ["Vacancies, alone or with a guest, diffusing along the (101) twin boundary of NiSi (MnP type), in which the moving element changes", "Diffusion of Cl in place of Ni, with one Ni vacancy, along grain boundaries of NiSi (MnP type), in which the boundary changes"], "method": "Plane-wave PAW r²SCAN, at a cutoff of 480 eV, with no spin–orbit coupling, zero-point energy, tunnelling or entropy. The periodic cell has 224 sites and one defect, 10.1 Å from its images. Its size is fixed, as are the atoms at its second boundary, 13.3 Å away. The perfect crystal's cell has 96 sites, and meshes that are about as dense. A learned potential proposed the defect's forms and the hops between them, some of several atoms at once, within about 4.5 Å of the boundary. An optimiser of ours then relaxed on r²SCAN's forces the forms that might be lowest, and the forms and saddles of the lowest routes, aiming at 0.03 eV/Å, on 4 k-points and with a Gaussian smearing of 0.25 eV. Those runs had no spin. It passed by those of the host's hops that the potential, corrected by the case's DFT results, put about 0.3 eV or more under their route's top. Hops in which atoms pass from site to site in a ring round the cell, or that take an antisite about half its width from the rest of the defect, were left out. Each relaxed hop was traced from end to end, in steps that move no atom by more than about 1 Å, so a short one may have no points but its ends and its top. No frequencies were calculated. Each energy is a single point on 21 k-points, with a search for lower electronic states, extrapolated from a smearing of 0.15 eV. There the program solves a few k-points and interpolates to the rest, and the search's trials take a coarser mesh. The other methods are such single points on r²SCAN's deciding structures, on 21 k-points, scaled to their own volume of NiSi: PBEsol (390 eV, lengths × 0.9978) and RPBE (390 eV, lengths × 1.0162). Lengths, charges and moments are r²SCAN's. A route is a chain of hops that carries Cl on without end, at least partly along the named direction, and its migration barrier is its highest point over that defect's lowest form. A guest and its vacancy or extra atom travel together, within about half the cell's width, so routes on which they part are left out. Of the host's atoms only Ni was sent from site to site, so forms and routes with antisites weren't sought, though any that turned up count. They could raise or lower the barrier. Each migration barrier counts from the lowest state in its own cell, so where the boundary binds the mover it can have a higher one than the crystal and still carry more.", "known_errors": "In random cases without a gap, a second search, twice as hard and on another potential, changed the easiest direction's value by 0.03 eV on average (2% of the mean value), and by over 0.1 eV in 4 of 32, and the other direction's by 0.02 eV on average (1% of the mean value), and by over 0.1 eV in 3 of 32. In tests, mostly of metals' grain boundaries, a new search in a cell of about twice the area changed the easiest direction's value by 0.15 eV on average (8% of the mean value), and by over 0.1 eV in 7 of 12, and the other direction's by 0.13 eV on average (6% of the mean value), and by over 0.1 eV in 3 of 11. One ordered boundary or interface at 0 K isn't a real one, which is more disordered and has many routes. ", "lab_check": "Too few measurements could be compared to pass or fail our migration barriers in conducting compounds. The mean error of r²SCAN was 1.56 eV for 3 loosely measured activation energies of guests in films of TiN (205% of their size, with all of ours too high). Such measurements disagree widely, and a film may have open gaps between its grains.", "clean_boundary": {"method": "r²SCAN", "crystal": "MnP type", "disorientation_deg": 85.01, "energy_J_m2": 0.573, "excess_volume_A": 0.15, "roomiest_hole_radius_A": 2.06, "roomiest_hole_radius_in_the_bulk_A": 1.93, "repeat_in_coincidence_cells": 2, "found_by": "A search of 978 trials on interatomic potentials, ranked by the learned PET-MAD, varied the grains' slide, the boundary's number of atoms and its repeat, at the crystal's composition. r²SCAN relaxed the lowest candidates, and this is the lowest of those that ended soundly, or the simplest that ties with it."}, "doubts": ["At the boundary a lone Ni vacancy's lowest route passes through antisites in r²SCAN. Those weren't sought systematically beside the guest, so the guest's barrier may be too high, and its values don't compare with that vacancy's.", "Some of these results are doubtful; see the notes after them."], "in_the_perfect_crystal": [{"defect": "Cl in place of Ni, with one Ni vacancy", "searched": {"PET-MAD": {"starts": 44, "forms": 30, "paths": 182}, "r²SCAN": {"forms": 6, "paths": 4, "further_tops_looked_at": 3}}, "forms": [{"form": "A", "Cl": {"neighbours_A": {"Ni": [2.28, 2.29, 2.37]}, "next_atom_beyond_those_A": 2.9, "Voronoi_volume_A3": 16.4, "from_the_nearest_Ni_site_A": 1.66, "Bader_charge_e": -0.57}, "antisites": ["Cl on Si, 2.3 Å from the empty site", "Si on Ni, 4.2 Å from the empty site"], "element_of_the_empty_site": "Ni", "emptiest_Ni_site_before_it_was_emptied": {"neighbours_A": {"Si": [2.26, 2.31, 2.31, 2.36, 2.39, 2.39], "Ni": [2.64, 2.64, 2.69, 2.69]}, "next_atom_beyond_those_A": 3.34, "Voronoi_volume_A3": 11.5}, "nearest_atom_to_that_site_now_A": 0.23, "Cl_to_that_A": 2.73, "host_atoms_well_off_their_sites": 1, "over_the_lowest_form_eV": {"r²SCAN": 0.0}}, {"form": "B", "Cl": {"neighbours_A": {"Si": [2.24, 2.24, 2.38]}, "next_atom_beyond_those_A": 3.05, "Voronoi_volume_A3": 17.1, "from_the_nearest_Ni_site_A": 1.22, "Bader_charge_e": -0.98}, "emptiest_Ni_site_before_it_was_emptied": {"neighbours_A": {"Si": [2.26, 2.31, 2.31, 2.36, 2.39, 2.39], "Ni": [2.64, 2.64, 2.69, 2.69]}, "next_atom_beyond_those_A": 3.34, "Voronoi_volume_A3": 11.5}, "nearest_atom_to_that_site_now_A": 1.42, "Cl_to_that_A": 1.42, "over_the_lowest_form_eV": {"r²SCAN": 0.01}}, {"form": "C", "Cl": {"neighbours_A": {"Ni": [2.15], "Si": [2.31, 2.31]}, "next_atom_beyond_those_A": 2.8, "Voronoi_volume_A3": 15.4, "from_the_nearest_Ni_site_A": 0.74, "Bader_charge_e": -0.87}, "emptiest_Ni_site_before_it_was_emptied": {"neighbours_A": {"Si": [2.26, 2.31, 2.31, 2.36, 2.39, 2.39], "Ni": [2.64, 2.64, 2.69, 2.69]}, "next_atom_beyond_those_A": 3.34, "Voronoi_volume_A3": 11.5}, "nearest_atom_to_that_site_now_A": 2.02, "Cl_to_that_A": 3.34, "host_atoms_well_off_their_sites": 1, "over_the_lowest_form_eV": {"r²SCAN": 1.66}}, {"form": "D", "Cl": {"neighbours_A": {"Si": [2.17, 2.28, 2.6, 2.79], "Ni": [2.3]}, "next_atom_beyond_those_A": 3.24, "Voronoi_volume_A3": 16.2, "from_the_nearest_Ni_site_A": 1.59, "Bader_charge_e": -0.91}, "emptiest_Ni_site_before_it_was_emptied": {"neighbours_A": {"Si": [2.26, 2.31, 2.31, 2.36, 2.39, 2.39], "Ni": [2.64, 2.64, 2.69, 2.69]}, "next_atom_beyond_those_A": 3.34, "Voronoi_volume_A3": 11.5}, "nearest_atom_to_that_site_now_A": 1.88, "Cl_to_that_A": 1.89, "host_atoms_well_off_their_sites": 1, "over_the_lowest_form_eV": {"r²SCAN": 1.99}}], "main_hops": [{"hop": 1, "between_forms": ["D", "one that isn't listed"], "atoms_that_move_A": [["Ni", 2.01]], "Ni_at_the_top": {"neighbours_A": {"Cl": [2.14], "Si": [2.19, 2.28, 2.38, 2.42], "Ni": [2.36, 2.56]}, "next_atom_beyond_those_A": 2.91, "Voronoi_volume_A3": 12.0, "Bader_charge_e": -0.22}, "top_over_the_lowest_form_eV": {"r²SCAN": 2.26}}, {"hop": 2, "between_forms": ["C", "D"], "atoms_that_move_A": [["Ni", 2.13], ["Cl", 1.78], ["Si", 0.85]], "Cl_at_the_top": {"neighbours_A": {"Ni": [2.13], "Si": [2.16, 2.37, 2.54]}, "next_atom_beyond_those_A": 2.96, "Voronoi_volume_A3": 15.1, "Bader_charge_e": -0.88}, "top_over_its_two_ends_eV": {"r²SCAN": [0.66, 0.33]}, "top_over_the_lowest_form_eV": {"r²SCAN": 2.32}}], "lowest_route_in_any_direction": {"hops_in_a_repeat": 16, "repeat_A": 3.34, "highest_hop": 2, "migration_barrier_eV": {"r²SCAN": 2.32, "PBEsol": 2.17, "RPBE": 2.01}}}], "at_the_boundary": [{"defect": "Cl in place of Ni, with one Ni vacancy", "searched": {"PET-MAD": {"starts": 212, "forms": 323, "paths": 829}, "r²SCAN": {"forms": 31, "paths": 26, "further_tops_looked_at": 22}}, "forms": [{"form": "A", "Cl": {"height_A": 0.21, "neighbours_A": {"Ni": [2.21, 2.35, 2.35]}, "next_atom_beyond_those_A": 2.96, "Voronoi_volume_A3": 18.5, "from_the_nearest_Ni_site_A": 2.06, "Bader_charge_e": -0.57}, "emptiest_Ni_site_before_it_was_emptied": {"height_A": 0.34, "neighbours_A": {"Si": [2.26, 2.31, 2.32, 2.38, 2.42], "Ni": [2.54, 2.58, 2.65, 2.78, 2.82]}, "next_atom_beyond_those_A": 3.23, "Voronoi_volume_A3": 12.2}, "nearest_atom_to_that_site_now_A": 2.15, "Cl_to_that_A": 2.18, "host_atoms_well_off_their_sites": 2, "over_the_lowest_form_eV": {"r²SCAN": 0.0}}, {"form": "B", "Cl": {"height_A": 0.06, "neighbours_A": {"Ni": [2.3, 2.4, 2.56]}, "next_atom_beyond_those_A": 3.06, "Voronoi_volume_A3": 18.8, "from_the_nearest_Ni_site_A": 1.59, "Bader_charge_e": -0.59}, "emptiest_Ni_site_before_it_was_emptied": {"height_A": 1.91, "neighbours_A": {"Si": [2.24, 2.25, 2.29, 2.29, 2.35, 2.35], "Ni": [2.54, 2.54, 2.55]}, "next_atom_beyond_those_A": 3.35, "Voronoi_volume_A3": 10.8}, "nearest_atom_to_that_site_now_A": 1.95, "Cl_to_that_A": 1.95, "host_atoms_well_off_their_sites": 4, "over_the_lowest_form_eV": {"r²SCAN": 0.27}}, {"form": "C", "Cl": {"height_A": 0.02, "neighbours_A": {"Ni": [2.31, 2.33, 2.42, 2.44]}, "next_atom_beyond_those_A": 3.05, "Voronoi_volume_A3": 16.8, "from_the_nearest_Ni_site_A": 1.8, "Bader_charge_e": -0.58}, "emptiest_Ni_site_before_it_was_emptied": {"height_A": 0.34, "neighbours_A": {"Si": [2.26, 2.31, 2.32, 2.38, 2.42], "Ni": [2.54, 2.58, 2.65, 2.78, 2.82]}, "next_atom_beyond_those_A": 3.23, "Voronoi_volume_A3": 12.2}, "nearest_atom_to_that_site_now_A": 1.87, "Cl_to_that_A": 3.39, "host_atoms_well_off_their_sites": 2, "over_the_lowest_form_eV": {"r²SCAN": 0.49}}, {"form": "D", "Cl": {"height_A": 0.2, "neighbours_A": {"Ni": [2.22, 2.33, 2.37, 2.4]}, "next_atom_beyond_those_A": 2.98, "Voronoi_volume_A3": 16.6, "from_the_nearest_Ni_site_A": 1.69, "Bader_charge_e": -0.58}, "emptiest_Ni_site_before_it_was_emptied": {"height_A": 0.34, "neighbours_A": {"Si": [2.26, 2.31, 2.32, 2.38, 2.42], "Ni": [2.54, 2.58, 2.65, 2.78, 2.82]}, "next_atom_beyond_those_A": 3.23, "Voronoi_volume_A3": 12.2}, "nearest_atom_to_that_site_now_A": 1.38, "Cl_to_that_A": 3.28, "host_atoms_well_off_their_sites": 2, "over_the_lowest_form_eV": {"r²SCAN": 0.56}}, {"form": "E", "Cl": {"height_A": 0.14, "neighbours_A": {"Ni": [2.21, 2.34, 2.35, 2.43]}, "next_atom_beyond_those_A": 3.01, "Voronoi_volume_A3": 16.7, "from_the_nearest_Ni_site_A": 2.01, "Bader_charge_e": -0.58}, "emptiest_Ni_site_before_it_was_emptied": {"height_A": 0.34, "neighbours_A": {"Si": [2.26, 2.31, 2.32, 2.38, 2.42], "Ni": [2.54, 2.58, 2.65, 2.78, 2.82]}, "next_atom_beyond_those_A": 3.23, "Voronoi_volume_A3": 12.2}, "nearest_atom_to_that_site_now_A": 2.03, "Cl_to_that_A": 4.98, "host_atoms_well_off_their_sites": 2, "over_the_lowest_form_eV": {"r²SCAN": 0.95}}, {"form": "F", "Cl": {"height_A": 0.16, "neighbours_A": {"Ni": [2.2, 2.3, 2.36, 2.37]}, "next_atom_beyond_those_A": 3.0, "Voronoi_volume_A3": 16.3, "from_the_nearest_Ni_site_A": 1.98, "Bader_charge_e": -0.59}, "emptiest_Ni_site_before_it_was_emptied": {"height_A": 1.78, "neighbours_A": {"Si": [2.29, 2.31, 2.32, 2.32, 2.37, 2.37]}, "next_atom_beyond_those_A": 2.63, "Voronoi_volume_A3": 11.8}, "nearest_atom_to_that_site_now_A": 1.66, "Cl_to_that_A": 3.73, "host_atoms_well_off_their_sites": 2, "over_the_lowest_form_eV": {"r²SCAN": 1.19}}, {"form": "G", "Cl": {"height_A": 0.33, "neighbours_A": {"Si": [2.12], "Ni": [2.17]}, "next_atom_beyond_those_A": 2.85, "Voronoi_volume_A3": 17.1, "from_the_nearest_Ni_site_A": 0.85, "Bader_charge_e": -0.81}, "emptiest_Ni_site_before_it_was_emptied": {"height_A": 0.34, "neighbours_A": {"Si": [2.26, 2.31, 2.32, 2.38, 2.42], "Ni": [2.54, 2.58, 2.65, 2.78, 2.82]}, "next_atom_beyond_those_A": 3.23, "Voronoi_volume_A3": 12.2}, "nearest_atom_to_that_site_now_A": 2.03, "Cl_to_that_A": 5.03, "host_atoms_well_off_their_sites": 2, "over_the_lowest_form_eV": {"r²SCAN": 1.42}}, {"form": "H", "Cl": {"height_A": 1.22, "neighbours_A": {"Si": [2.29, 2.32, 2.36]}, "next_atom_beyond_those_A": 2.96, "Voronoi_volume_A3": 17.3, "from_the_nearest_Ni_site_A": 0.97, "Bader_charge_e": -0.9}, "emptiest_Ni_site_before_it_was_emptied": {"height_A": 0.34, "neighbours_A": {"Si": [2.26, 2.31, 2.32, 2.38, 2.42], "Ni": [2.54, 2.58, 2.65, 2.78, 2.82]}, "next_atom_beyond_those_A": 3.23, "Voronoi_volume_A3": 12.2}, "nearest_atom_to_that_site_now_A": 2.1, "Cl_to_that_A": 2.87, "host_atoms_well_off_their_sites": 1, "over_the_lowest_form_eV": {"r²SCAN": 1.45}}, {"form": "I", "Cl": {"height_A": 0.15, "neighbours_A": {"Ni": [2.18, 2.23, 2.39, 2.39]}, "next_atom_beyond_those_A": 3.07, "Voronoi_volume_A3": 17.1, "from_the_nearest_Ni_site_A": 1.96, "Bader_charge_e": -0.57}, "emptiest_Ni_site_before_it_was_emptied": {"height_A": 0.34, "neighbours_A": {"Si": [2.26, 2.31, 2.32, 2.38, 2.42], "Ni": [2.54, 2.58, 2.65, 2.78, 2.82]}, "next_atom_beyond_those_A": 3.23, "Voronoi_volume_A3": 12.2}, "nearest_atom_to_that_site_now_A": 2.14, "Cl_to_that_A": 2.26, "host_atoms_well_off_their_sites": 3, "over_the_lowest_form_eV": {"r²SCAN": 1.98}}], "main_hops": [{"hop": 1, "between_forms": ["E", "G"], "atoms_that_move_A": [["Cl", 1.57], ["Si", 1.53]], "Cl_at_the_top": {"height_A": 0.08, "neighbours_A": {"Ni": [2.18, 2.33, 2.48], "Si": [2.73]}, "next_atom_beyond_those_A": 2.84, "Voronoi_volume_A3": 16.1, "Bader_charge_e": -0.58}, "top_over_its_two_ends_eV": {"r²SCAN": [0.55, 0.08]}, "top_over_the_lowest_form_eV": {"r²SCAN": 1.5}}, {"hop": 2, "between_forms": ["one that isn't listed", "one that isn't listed"], "atoms_that_move_A": [["Ni", 3.79]], "Ni_at_the_top": {"height_A": 0.09, "neighbours_A": {"Si": [2.13, 2.17, 2.2, 2.45], "Ni": [2.36, 2.72, 2.77], "Cl": [2.48]}, "next_atom_beyond_those_A": 3.13, "Voronoi_volume_A3": 12.4, "Bader_charge_e": -0.53}, "top_over_the_lowest_form_eV": {"r²SCAN": 1.88}}, {"hop": 3, "between_forms": ["D", "B"], "atoms_that_move_A": [["Ni", 3.79]], "Ni_at_the_top": {"height_A": 0.09, "neighbours_A": {"Si": [2.13, 2.17, 2.2, 2.45], "Ni": [2.36, 2.72, 2.78], "Cl": [2.47]}, "next_atom_beyond_those_A": 3.13, "Voronoi_volume_A3": 12.4, "Bader_charge_e": -0.53}, "top_over_its_two_ends_eV": {"r²SCAN": [1.33, 1.62]}, "top_over_the_lowest_form_eV": {"r²SCAN": 1.89}}, {"hop": 4, "between_forms": ["C", "H"], "atoms_that_move_A": [["Si", 1.67], ["Cl", 1.67], ["Si", 0.92]], "Cl_at_the_top": {"height_A": 1.4, "neighbours_A": {"Si": [2.3, 2.31, 2.57]}, "next_atom_beyond_those_A": 2.88, "Voronoi_volume_A3": 16.4, "Bader_charge_e": -0.86}, "top_over_its_two_ends_eV": {"r²SCAN": [1.45, 0.48]}, "top_over_the_lowest_form_eV": {"r²SCAN": 1.93}}, {"hop": 5, "between_forms": ["I", "F"], "atoms_that_move_A": [["Ni", 2.89]], "Ni_at_the_top": {"height_A": 0.87, "neighbours_A": {"Cl": [2.09], "Si": [2.16, 2.17, 2.17]}, "next_atom_beyond_those_A": 2.81, "Voronoi_volume_A3": 14.6, "Bader_charge_e": -0.55}, "top_over_its_two_ends_eV": {"r²SCAN": [0.45, 1.24]}, "top_over_the_lowest_form_eV": {"r²SCAN": 2.43}}], "lowest_route_along_[010]": {"hops_in_a_repeat": 17, "repeat_A": {"[010]": 6.69, "[-101]": 0.0}, "highest_hop": 3, "migration_barrier_eV": {"r²SCAN": 1.89, "PBEsol": 1.84, "RPBE": 1.67}}, "lowest_route_along_[-101]": {"hops_in_a_repeat": 22, "repeat_A": {"[010]": 0.0, "[-101]": 7.56}, "highest_hop": 5, "migration_barrier_eV": {"r²SCAN": 2.43, "PBEsol": 2.34, "RPBE": 2.19}}}], "result": {"in the perfect crystal": {"migration_barrier_eV": {"r²SCAN": 2.32, "PBEsol": 2.17, "RPBE": 2.01}}, "along [010]": {"migration_barrier_eV": {"r²SCAN": 1.89, "PBEsol": 1.84, "RPBE": 1.67}}, "along [-101]": {"migration_barrier_eV": {"r²SCAN": 2.43, "PBEsol": 2.34, "RPBE": 2.19}}, "segregation_energy_eV_negative_if_bound": {"r²SCAN": -2.52, "PBEsol": -2.09, "RPBE": -2.07}, "easiest_top_over_the_lowest_state_in_the_perfect_crystal_eV": {"r²SCAN": -0.63, "PBEsol": -0.25, "RPBE": -0.4}, "easiest_direction_less_the_perfect_crystal_eV": {"r²SCAN": -0.43, "PBEsol": -0.33, "RPBE": -0.34}, "agreement": "The methods agree on the sign. In r²SCAN, PBEsol and RPBE the migration barrier is lower along the boundary. They span 0.10 eV, or 23% of the largest.", "with_the_segregation_energy_counted": {"about": "That difference plus the segregation energy is the change in the activation energy of the flux that this defect carries, while it's dilute and in equilibrium with the perfect crystal. A strongly bound one soon fills its sites, and then gains less. Another defect may carry more.", "easiest_direction_less_the_perfect_crystal_eV": {"r²SCAN": -2.95, "PBEsol": -2.42, "RPBE": -2.41}, "agreement": "The methods agree on the sign. In r²SCAN, PBEsol and RPBE that flux has a lower activation energy along the boundary. They span 0.54 eV, or 18% of the largest."}, "log10_rates": {"about": "The common logarithm of (kT/h) exp(−E/kT), per second, with that migration barrier as E. The prefactor is assumed, and entropies and correlation are left out, so it may be off by a few powers of ten. It's for a defect that is already there.", "at_100_C": {"easiest direction": {"r²SCAN": -12.6, "PBEsol": -12.0, "RPBE": -9.7, "spread": 2.9}, "perfect crystal": {"r²SCAN": -18.4, "PBEsol": -16.4, "RPBE": -14.3, "spread": 4.1}}, "at_400_C": {"easiest direction": {"r²SCAN": -1.0, "PBEsol": -0.6, "RPBE": 0.6, "spread": 1.6}, "perfect crystal": {"r²SCAN": -4.2, "PBEsol": -3.1, "RPBE": -1.9, "spread": 2.3}}}}, "structures": {"of": "Cl in place of Ni, with one Ni vacancy, at the boundary, relaxed in r²SCAN", "cell_A": [[6.6893, 7.5588, 0.0], [-6.6893, 7.5588, 0.0], [0.0, 0.0, 26.6576]], "boundary_at_z_A": 13.33, "symbols": "Si Si Si Si Si Si Si Si Si Si Si Si Si Si Si Si Ni Ni Ni Ni Ni Ni Ni Ni Ni Ni Ni Ni Ni Ni Ni Ni Ni Ni Ni Ni Ni Ni Ni Ni Si Si Si Si Si Si Si Si Si Si Si Si Si Si Si Si Si Si Si Si Si Si Si Si Si Si Si Si Si Si Si Si Si Si Si Si Si Si Si Si Si Si Si Si Si Si Si Si Si Si Si Si Si Si Si Si Si Si Si Si Si Si Si Si Si Si Si Si Si Si Si Si Si Si Si Si Si Si Si Si Si Si Si Si Si Si Si Si Si Si Si Si Si Si Si Si Ni Ni Ni Ni Ni Ni Ni Ni Ni Ni Ni Ni Ni Ni Ni Ni Ni Ni Ni Ni Ni Ni Ni Ni Ni Ni Ni Ni Ni Ni Ni Ni Ni Ni Ni Ni Ni Ni Ni Ni Ni Ni Ni Ni Ni Ni Ni Ni Ni Ni Ni Ni Ni Ni Ni Ni Ni Ni Ni Ni Ni Ni Ni Ni Ni Ni Ni Ni Ni Ni Ni Ni Ni Ni Ni Ni Ni Ni Ni Ni Ni Ni Ni Ni Ni Ni Cl", "lowest_form_A": [[2.51, 5.13, 0.21], [5.85, 4.46, 0.3], [0.84, 1.82, 1.82], [4.18, 1.82, 1.82], [0.84, 5.6, 24.84], [4.18, 5.6, 24.84], [5.85, 0.68, 26.36], [2.51, 1.35, 26.45], [2.51, 12.69, 0.21], [5.85, 12.02, 0.3], [0.84, 9.38, 1.82], [4.18, 9.38, 1.82], [0.84, 13.16, 24.84], [4.18, 13.16, 24.84], [5.85, 8.24, 26.36], [2.51, 8.91, 26.45], [0.57, 6.38, 0.34], [4.44, 6.38, 0.34], [0.96, 4.14, 1.7], [4.05, 4.14, 1.7], [2.51, 0.21, 1.78], [5.85, 0.26, 1.91], [5.85, 4.04, 24.75], [2.51, 3.99, 24.88], [0.96, 0.36, 24.96], [4.05, 0.36, 24.96], [4.44, 2.61, 26.31], [0.57, 2.6, 26.31], [0.57, 13.94, 0.34], [4.44, 13.94, 0.34], [0.96, 11.7, 1.7], [4.05, 11.7, 1.7], [2.51, 7.77, 1.78], [5.85, 7.82, 1.91], [5.85, 11.6, 24.75], [2.51, 11.55, 24.88], [0.96, 7.92, 24.96], [4.05, 7.92, 24.96], [4.44, 10.16, 26.31], [0.57, 10.16, 26.31], [0.84, 6.3, 2.58], [4.18, 6.3, 2.58], [5.85, 4.37, 3.19], [2.51, 4.41, 3.32], [2.5, 1.31, 3.82], [5.86, 1.31, 3.88], [4.18, 5.97, 5.7], [0.83, 5.97, 5.69], [4.18, 2.87, 6.28], [0.83, 2.87, 6.28], [5.86, 0.95, 6.99], [2.5, 0.96, 7.0], [5.85, 5.43, 7.65], [2.51, 5.43, 7.66], [0.85, 2.52, 9.42], [4.18, 2.53, 9.41], [4.18, 6.99, 10.09], [0.75, 7.01, 10.1], [5.86, 5.15, 10.86], [2.5, 5.15, 10.86], [5.83, 1.99, 11.41], [2.53, 1.99, 11.41], [0.81, 6.84, 12.98], [4.18, 7.4, 12.99], [4.18, 0.93, 13.1], [0.81, 3.17, 13.64], [2.48, 5.75, 15.34], [5.88, 5.74, 15.34], [2.53, 1.27, 15.84], [5.84, 1.27, 15.84], [0.82, 3.19, 16.54], [4.18, 3.1, 16.64], [4.18, 6.24, 17.26], [0.82, 6.26, 17.25], [2.52, 1.6, 19.01], [5.84, 1.59, 19.02], [2.51, 4.7, 19.67], [5.86, 4.69, 19.68], [0.83, 6.62, 20.38], [4.18, 6.62, 20.38], [0.84, 2.16, 20.97], [4.18, 2.16, 20.98], [5.86, 5.08, 22.78], [2.5, 5.08, 22.84], [2.51, 0.62, 23.34], [5.85, 0.58, 23.47], [0.83, 2.52, 24.08], [4.18, 2.52, 24.07], [0.83, 13.86, 2.58], [4.18, 13.87, 2.58], [5.86, 11.93, 3.18], [2.51, 11.97, 3.31], [2.51, 8.87, 3.82], [5.85, 8.87, 3.88], [4.18, 13.51, 5.66], [0.84, 13.52, 5.69], [4.18, 10.43, 6.28], [0.84, 10.43, 6.28], [5.85, 8.5, 7.02], [2.51, 8.5, 7.03], [5.86, 12.96, 7.62], [2.5, 12.96, 7.64], [0.82, 10.08, 9.42], [4.18, 10.06, 9.47], [4.18, 14.5, 9.94], [0.92, 14.57, 10.1], [5.88, 12.6, 10.73], [2.48, 12.6, 10.72], [5.89, 9.61, 11.46], [2.47, 9.61, 11.46], [0.87, 14.39, 12.98], [4.18, 13.56, 13.17], [4.18, 10.22, 13.48], [0.86, 10.74, 13.64], [2.48, 13.27, 15.16], [5.88, 13.27, 15.16], [2.5, 8.82, 15.92], [5.86, 8.82, 15.92], [0.85, 10.75, 16.54], [4.18, 10.7, 16.67], [4.18, 13.78, 17.18], [0.84, 13.82, 17.25], [2.49, 9.16, 19.0], [5.87, 9.16, 19.02], [2.5, 12.25, 19.64], [5.86, 12.25, 19.64], [0.84, 14.18, 20.38], [4.18, 14.18, 20.37], [0.84, 9.72, 20.97], [4.18, 9.71, 20.98], [5.85, 12.64, 22.78], [2.51, 12.63, 22.84], [2.51, 8.18, 23.35], [5.86, 8.14, 23.47], [0.83, 10.08, 24.07], [4.18, 10.08, 24.08], [0.83, 2.87, 4.02], [4.18, 2.87, 4.02], [2.51, 6.62, 4.13], [5.85, 6.58, 4.14], [4.18, 0.66, 5.44], [0.83, 0.67, 5.44], [5.85, 4.39, 5.5], [2.51, 4.39, 5.54], [4.18, 7.01, 7.81], [0.82, 7.0, 7.8], [5.85, 3.16, 7.84], [2.51, 3.16, 7.84], [0.86, 4.8, 9.19], [4.18, 4.82, 9.21], [5.84, 0.94, 9.26], [2.52, 0.94, 9.26], [0.91, 3.58, 11.43], [4.18, 3.57, 11.4], [5.89, 7.31, 11.54], [2.47, 7.32, 11.54], [6.32, 1.23, 13.6], [2.05, 1.23, 13.6], [5.83, 3.49, 15.09], [2.53, 3.49, 15.09], [4.18, 7.28, 15.19], [0.85, 7.28, 15.2], [5.85, 4.67, 17.42], [2.52, 4.67, 17.42], [4.18, 0.91, 17.45], [0.87, 0.98, 17.44], [2.5, 6.9, 18.81], [5.86, 6.9, 18.82], [0.85, 3.18, 18.84], [4.18, 3.19, 18.88], [2.51, 0.57, 21.12], [5.86, 0.57, 21.16], [0.83, 4.42, 21.22], [4.18, 4.42, 21.23], [5.85, 2.79, 22.52], [2.51, 2.82, 22.53], [0.83, 6.64, 22.64], [4.18, 6.64, 22.64], [0.83, 10.43, 4.02], [4.18, 10.43, 4.02], [2.5, 14.17, 4.13], [5.86, 14.14, 4.13], [4.18, 8.23, 5.45], [0.85, 8.23, 5.44], [5.86, 11.93, 5.49], [2.51, 11.93, 5.53], [4.18, 14.56, 7.74], [0.84, 14.56, 7.8], [5.85, 10.71, 7.86], [2.51, 10.71, 7.86], [0.81, 12.36, 9.19], [4.18, 12.31, 9.17], [5.87, 8.52, 9.29], [2.5, 8.52, 9.29], [0.76, 11.14, 11.43], [4.18, 11.18, 11.48], [5.62, 14.79, 11.64], [2.74, 14.79, 11.63], [2.27, 12.48, 12.96], [6.1, 12.48, 12.96], [6.03, 8.73, 13.65], [2.33, 8.73, 13.65], [5.7, 10.98, 15.04], [2.66, 10.98, 15.05], [4.18, 14.85, 15.12], [0.82, 14.84, 15.2], [5.87, 12.24, 17.37], [2.49, 12.24, 17.37], [4.18, 8.5, 17.48], [0.8, 8.54, 17.44], [2.52, 14.45, 18.8], [5.84, 14.45, 18.8], [0.82, 10.74, 18.84], [4.18, 10.75, 18.89], [2.51, 8.14, 21.12], [5.86, 8.14, 21.17], [0.85, 11.98, 21.21], [4.18, 11.97, 21.2], [5.85, 10.34, 22.52], [2.51, 10.38, 22.53], [0.84, 14.2, 22.64], [4.18, 14.2, 22.63], [4.18, 4.13, 13.54]], "top_of_the_easiest_route_A": [[2.51, 5.13, 0.21], [5.85, 4.46, 0.3], [0.84, 1.82, 1.82], [4.18, 1.82, 1.82], [0.84, 5.6, 24.84], [4.18, 5.6, 24.84], [5.85, 0.68, 26.36], [2.51, 1.35, 26.45], [2.51, 12.69, 0.21], [5.85, 12.02, 0.3], [0.84, 9.38, 1.82], [4.18, 9.38, 1.82], [0.84, 13.16, 24.84], [4.18, 13.16, 24.84], [5.85, 8.24, 26.36], [2.51, 8.91, 26.45], [0.57, 6.38, 0.34], [4.44, 6.38, 0.34], [0.96, 4.14, 1.7], [4.05, 4.14, 1.7], [2.51, 0.21, 1.78], [5.85, 0.26, 1.91], [5.85, 4.04, 24.75], [2.51, 3.99, 24.88], [0.96, 0.36, 24.96], [4.05, 0.36, 24.96], [4.44, 2.61, 26.31], [0.57, 2.6, 26.31], [0.57, 13.94, 0.34], [4.44, 13.94, 0.34], [0.96, 11.7, 1.7], [4.05, 11.7, 1.7], [2.51, 7.77, 1.78], [5.85, 7.82, 1.91], [5.85, 11.6, 24.75], [2.51, 11.55, 24.88], [0.96, 7.92, 24.96], [4.05, 7.92, 24.96], [4.44, 10.16, 26.31], [0.57, 10.16, 26.31], [0.84, 6.3, 2.58], [4.18, 6.3, 2.58], [5.85, 4.37, 3.18], [2.51, 4.4, 3.32], [2.52, 1.3, 3.82], [5.86, 1.3, 3.88], [4.19, 5.95, 5.69], [0.85, 5.95, 5.7], [4.2, 2.85, 6.29], [0.85, 2.85, 6.27], [5.87, 0.91, 7.03], [2.53, 0.93, 6.99], [5.87, 5.38, 7.62], [2.52, 5.4, 7.66], [0.9, 2.55, 9.53], [4.21, 2.47, 9.43], [4.28, 6.97, 10.1], [0.87, 6.91, 10.12], [5.84, 4.99, 10.73], [2.57, 5.08, 10.87], [5.84, 2.0, 11.46], [2.47, 1.98, 11.32], [0.82, 7.34, 13.02], [4.27, 6.94, 13.01], [4.22, 3.33, 13.72], [0.91, 0.84, 13.19], [2.5, 5.81, 15.35], [5.81, 5.77, 15.17], [2.41, 1.37, 15.76], [5.82, 1.3, 15.94], [0.78, 3.18, 16.63], [4.16, 3.26, 16.53], [4.18, 6.3, 17.24], [0.8, 6.29, 17.26], [2.44, 1.63, 18.99], [5.81, 1.64, 19.01], [2.49, 4.72, 19.67], [5.83, 4.71, 19.64], [0.82, 6.65, 20.38], [4.18, 6.64, 20.38], [0.82, 2.19, 20.97], [4.16, 2.18, 20.96], [5.85, 5.08, 22.78], [2.5, 5.09, 22.84], [2.5, 0.63, 23.34], [5.85, 0.59, 23.47], [0.83, 2.52, 24.07], [4.18, 2.53, 24.08], [0.84, 13.86, 2.58], [4.19, 13.86, 2.58], [5.86, 11.92, 3.19], [2.51, 11.96, 3.31], [2.51, 8.86, 3.82], [5.86, 8.86, 3.88], [4.2, 13.5, 5.68], [0.85, 13.48, 5.65], [4.2, 10.41, 6.29], [0.84, 10.4, 6.28], [5.87, 8.48, 6.95], [2.51, 8.47, 7.03], [5.88, 12.95, 7.65], [2.53, 12.94, 7.63], [0.86, 10.02, 9.48], [4.19, 10.01, 9.39], [4.12, 14.53, 10.09], [0.87, 14.44, 9.93], [5.85, 12.63, 10.75], [2.57, 12.54, 10.73], [5.94, 9.46, 11.15], [2.56, 9.56, 11.49], [0.86, 13.59, 13.22], [4.15, 14.42, 13.08], [4.03, 10.74, 13.7], [0.8, 10.22, 13.5], [2.54, 13.28, 15.22], [5.79, 13.46, 15.23], [2.53, 8.84, 15.95], [5.89, 8.87, 15.48], [0.83, 10.74, 16.71], [4.14, 10.78, 16.58], [4.15, 13.9, 17.24], [0.82, 13.82, 17.23], [2.54, 9.18, 18.98], [5.86, 9.18, 19.03], [2.51, 12.28, 19.66], [5.84, 12.29, 19.67], [0.81, 14.2, 20.38], [4.16, 14.21, 20.38], [0.83, 9.72, 20.99], [4.18, 9.74, 20.97], [5.84, 12.65, 22.79], [2.5, 12.64, 22.84], [2.51, 8.19, 23.35], [5.85, 8.15, 23.47], [0.83, 10.08, 24.07], [4.18, 10.08, 24.08], [0.84, 2.86, 4.01], [4.19, 2.86, 4.02], [2.51, 6.61, 4.14], [5.85, 6.57, 4.13], [4.2, 0.65, 5.45], [0.86, 0.64, 5.42], [5.86, 4.35, 5.49], [2.52, 4.36, 5.55], [4.21, 6.97, 7.8], [0.85, 6.97, 7.83], [5.88, 3.12, 7.86], [2.51, 3.13, 7.86], [0.88, 4.78, 9.25], [4.19, 4.76, 9.18], [5.89, 0.9, 9.3], [2.53, 0.89, 9.24], [-0.69, 2.31, 13.24], [4.12, 3.52, 11.46], [6.11, 7.19, 11.62], [2.57, 7.27, 11.58], [5.66, 4.95, 12.96], [5.67, 1.2, 13.67], [3.08, 1.37, 13.45], [6.02, 3.48, 15.07], [2.42, 3.58, 15.07], [4.16, 7.33, 15.2], [0.84, 7.36, 15.22], [5.82, 4.71, 17.38], [2.47, 4.72, 17.42], [4.09, 1.07, 17.44], [0.75, 0.99, 17.41], [2.5, 6.93, 18.82], [5.84, 6.92, 18.8], [0.81, 3.23, 18.87], [4.14, 3.22, 18.84], [2.49, 0.6, 21.12], [5.83, 0.6, 21.16], [0.82, 4.45, 21.23], [4.17, 4.44, 21.21], [5.84, 2.79, 22.52], [2.5, 2.84, 22.53], [0.82, 6.66, 22.65], [4.18, 6.65, 22.64], [0.84, 10.43, 4.02], [4.19, 10.42, 4.02], [2.52, 14.16, 4.12], [5.86, 14.13, 4.14], [4.17, 8.21, 5.44], [0.85, 8.2, 5.45], [5.87, 11.92, 5.5], [2.53, 11.91, 5.53], [4.19, 14.53, 7.8], [0.86, 14.53, 7.73], [5.88, 10.69, 7.84], [2.51, 10.67, 7.86], [0.86, 12.26, 9.17], [4.2, 12.3, 9.17], [5.9, 8.43, 9.19], [2.51, 8.46, 9.29], [0.86, 11.14, 11.48], [4.31, 11.03, 11.45], [5.84, 14.8, 11.58], [2.32, 14.76, 11.63], [2.77, 12.51, 12.97], [5.53, 12.6, 13.05], [2.59, 8.73, 13.68], [5.82, 11.18, 15.18], [2.32, 11.01, 15.08], [4.09, 14.98, 15.26], [0.87, 14.83, 15.21], [5.81, 12.32, 17.41], [2.52, 12.27, 17.41], [4.29, 8.59, 17.41], [0.82, 8.55, 17.5], [2.48, 14.49, 18.81], [5.82, 14.5, 18.82], [0.83, 10.77, 18.91], [4.18, 10.78, 18.86], [2.51, 8.16, 21.12], [5.85, 8.15, 21.16], [0.83, 11.99, 21.21], [4.17, 12.0, 21.22], [5.84, 10.36, 22.52], [2.5, 10.39, 22.53], [0.82, 14.21, 22.64], [4.17, 14.21, 22.65], [0.98, 4.13, 13.25]]}, "notes_on_the_results": {"doubts": ["For Cl in place of Ni, with one Ni vacancy, at the boundary: in this narrow cell it can travel through its periodic image, by a closed row of displaced atoms or by leaving a part of itself behind, which is no lone defect's route. Such forms, and the hops whose proposed paths do so, were set aside. ", "For Cl in place of Ni, with one Ni vacancy, in the perfect crystal: its lowest form has an atom on another element's site, and might come apart. Such forms weren't sought systematically, so other cells may have one that was missed. The relaxed hops of its routes don't pass that form, so its barriers assume equilibrium between the forms, and leaving it may take more."]}, "run_times": ["search for forms and paths on the learned potential PET-MAD, 2 runs (223 atoms): 3,776 to 12,181 s each on 16 vCPUs (AMD EPYC, Intel Xeon).", "r²SCAN relaxations of forms, paths and saddles in the DFT code, 19 runs (223 atoms): 14 to 169 s each on one H100.", "force constants on the learned potential PET-MAD, from which DFT's optimiser starts, 15 runs (223 atoms): 70 to 509 s each on 8 vCPUs (AMD EPYC, Intel Xeon).", "search for forms and paths on the learned potential PET-MAD, 15 runs (95 to 223 atoms): 3 to 2,316 s each on 8 vCPUs (AMD EPYC, Intel Xeon).", "r²SCAN single point, with a search for lower electronic states, in the DFT code, 14 runs (223 atoms): 54 to 86 s each on one H100.", "PBEsol stresses of the perfect crystal, for its lattice, in the DFT code (8 atoms): 54 s on 16 vCPUs (AMD EPYC).", "PBEsol single point, with a search for lower electronic states, in the DFT code, 5 runs (223 to 224 atoms): 29 to 49 s each on one H100.", "RPBE stresses of the perfect crystal, for its lattice, in the DFT code (8 atoms): 49 s on 16 vCPUs (AMD EPYC).", "RPBE single point, with a search for lower electronic states, in the DFT code, 5 runs (223 to 224 atoms): 30 to 35 s each on one H100.", "r²SCAN single point, with a search for lower electronic states, in the DFT code (224 atoms): 55 s on one H200.", "r²SCAN relaxations of forms, paths and saddles in the DFT code, 11 runs (95 atoms): 165 to 1,356 s each on 8 vCPUs (AMD EPYC, Intel Xeon).", "r²SCAN single point, with a search for lower electronic states, in the DFT code, 7 runs (95 to 96 atoms): 413 to 1,262 s each on 8 vCPUs (AMD EPYC, Intel Xeon).", "PBEsol single point, with a search for lower electronic states, in the DFT code, 4 runs (95 to 96 atoms): 218 to 574 s each on 8 vCPUs (AMD EPYC, Intel Xeon).", "RPBE single point, with a search for lower electronic states, in the DFT code, 4 runs (95 to 96 atoms): 236 to 601 s each on 8 vCPUs (Intel Xeon)."]}